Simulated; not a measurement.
{"formula": "Ba2Cu2F7", "space_group": "P-1", "property": "orbital make-up of the electronic states", "method": {"name": "r²SCAN+U (U = 3 eV on Cu), with Löwdin's projections of the states", "program": "our DFT code", "known_error": "In our tests on eleven compounds of Cr to Ni, VASP's U, which acts on other orbitals than our DFT code's, gave the d states 1 to 9 points more of the valence edge, in one made the lowest empty state another band's, and moved the d states' centre up by up to 0.4 eV and the anion's p down by up to 0.6 in the five where those were compared, while another choice of orbitals often changes a share by 10 to 60% of itself."}, "notes": ["Our DFT code projects the states on free atoms' orbitals, made orthogonal by Löwdin's method, and our own script averages over energy, so counts and shares are approximate.", "A shell's centre is the mean energy of the middle 80% of its filled states, over all its element's atoms, and its marks are the means around their 10% and 90% points. Its count includes its share of the bonds, so a formally empty shell has one too.", "What a shell has below the lowest energy that is counted, as in the 2s bands of N, O and F, is left out, so its count can be short.", "Energies are from the valence-band top, and states are counted down to −12 eV, or −17 for Ba 5p. A shell may have gaps between its marks, so its centre is a mean and needn't be a level. Weight in a distant band can pull a mark far out, and the centre too.", "The U lowers the filled states of the shell that it acts on and raises the empty ones, so these figures depend on its size.", "The shares of the highest filled and the lowest empty state are means over any states that are degenerate with them. Those within 0.3 eV can differ, since a flatter band nearby can outweigh that state.", "The rest of the states lies in shells that aren't named, such as most elements' outer s, or in no orbital, as between the atoms. Most metals' empty p shells aren't projected on, so their neighbours' counts and shares take in part of that weight.", "The empty d shell of Ba is projected on for the shares, and not for the counts.", "The d shell of Ba is wide enough to take in part of the neighbours' states, so its weight in the filled states can be too high.", "These states are calculated without spin–orbit coupling, which would split Ba 5p.", "The remaining notes are on the crystal's structure and ground state.", "In our tests on five chlorides and bromides, the gap in r²SCAN with a U was up to 1.5 eV too narrow. We have tested no fluoride, whose gap may be several eV too narrow.", "r²SCAN+U can choose the wrong magnetic order, or give one to a crystal that really has none."], "caution": "The crystal's structure or ground state is in some doubt; see the notes after the results.", "structure": {"cell": {"a": 5.041, "b": 6.134, "c": 6.679, "alpha": 66.56, "beta": 82.41, "gamma": 82.71}, "sites": [["Ba", "2i", 0.25, 0.6139, 0.2327], ["Cu", "2i", 0.2272, 0.9975, 0.6469], ["F", "1a", 0, 0, 0], ["F", "2i", 0.0542, 0.7777, 0.5577], ["F", "2i", 0.3248, 0.3006, 0.6439], ["F", "2i", 0.4809, 0.7547, 0.828]], "relaxed_in": "r²SCAN+U (U = 3 eV on Cu)", "starting_structure": "a calculated one from the Alexandria database"}, "values": {"filled_shells": {"Ba 5p": {"electrons_per_atom": 5.9, "centre_eV": -12.24, "lower_mark_eV": -12.5, "upper_mark_eV": -10.7}, "Cu 3d": {"electrons_per_atom": 9.5, "centre_eV": -3.13, "lower_mark_eV": -5.7, "upper_mark_eV": -1.9}, "F 2p": {"electrons_per_atom": 5.7, "centre_eV": -5.09, "lower_mark_eV": -6.5, "upper_mark_eV": -3.3}}, "shares_within_0.3_eV_of_the_valence_band_top_percent": {"Cu 3d": 83, "F 2p": 13, "Ba 5d": 1, "the rest": 3}, "shares_within_0.3_eV_of_the_conduction_band_bottom_percent": {"Cu 3d": 78, "F 2p": 20, "Ba 5d": 1, "the rest": 2}, "shares_of_the_highest_filled_state_percent": {"Cu 3d": 82, "F 2p": 16, "the rest": 3}, "shares_of_the_lowest_empty_state_percent": {"Cu 3d": 78, "F 2p": 18, "Ba 5d": 1, "the rest": 2}, "other_spins_edge_below_the_valence_band_top_eV": 1.89, "other_spins_edge_above_the_conduction_band_bottom_eV": 1.96, "top_and_bottom_have_opposite_spins": false}, "ground_state": {"method": "r²SCAN+U", "program": "our DFT code", "energy_above_hull_meV_per_atom": 147, "magnetic_order": "ferromagnetic", "kind_of_order_is_decided_in_this_method": false}, "notes_on_the_results": {"notes": ["The highest energy at which Ba 5p holds most of the states is −11.85 eV, and the next band begins 4.70 eV above that.", "The remaining notes are on the crystal's structure and ground state.", "The lowest calculated mixture of competing phases rests on the fitted energy of Cu, with which that metal's compounds are usually off by 0.1 eV for each of its atoms, and seldom by over 0.3. Alloys and other metal-rich compounds of Cu are left out in r²SCAN+U, and one of them might lower the mixture.", "The magnetic order is undecided, since the lowest states are too close to rank with confidence.", "The electrons with a U may settle in several states, and this is the lowest that a search found in this cell."]}, "run_times": {"this_property": ["Our DFT code, r²SCAN+U single point with density of states, 2 runs (11 atoms, 150 k-points, 990-point k-mesh for the density of states, spin-polarised): 79 to 86 s each on 16 vCPUs (AMD EPYC).", "Of these, the runs added for the analysis of the shells (methods run: r²SCAN+U) used 21 vCPU-minutes.", "Of these, the runs added for the analysis of the band edges (methods run: r²SCAN+U) used 23 vCPU-minutes.", "A calculation may also rest on runs that weren't added for it."]}}